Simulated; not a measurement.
{"formula": "CaNi4Sn2", "space_group": "I4/mcm", "property": "surface energy and work function", "of": {"face": "(3 1 0)", "termination": "2 Ni, with Sn at 0.10 Å beneath it as cut"}, "method": {"name": "r²SCAN on a slab", "program": "dft", "known_error": "In our r²SCAN tests, work functions were 0.2 eV too low on average and up to 0.7 (37 faces of 16 crystals), and five elements' mean surface energies within 21% of measurement; compounds' are untested."}, "notes": ["The slab has no spin, so any moment that Ni would take up at the face is left out.", "The surface stress is rough: in our test on one face of a metal, it went from 0.8 to 1.9 N/m with the mesh and the thickness.", "The slab is bare and stoichiometric. A learned potential (PET-OMat) chose its cut and starting positions, from which r²SCAN relaxed it. A reconstruction may have been missed, and no other thickness was tried.", "The values leave out spin–orbit coupling."], "values": {"surface_energy_J_per_m2": 1.19, "work_function_eV": 4.13, "tensile_surface_stress_averaged_over_directions_N_per_m": 1.4, "outer_atoms_move_out_from_slab_middle_A": {"Ni": -0.18}}, "structure": {"cell": {"a": 7.652, "c": 7.774}, "sites": [["Ca", "4a", 0, 0, 0.25], ["Ni", "16l", 0.1388, 0.6388, 0.1645], ["Sn", "8h", 0.341, 0.841, 0]], "relaxed_in": "r²SCAN", "starting_structure": "a calculated one from the Materials Project", "slab": {"atoms": 70, "thickness_A": 12.1, "surface_cell": {"a": 7.77, "b": 12.71, "gamma": 107.8}}}, "ground_state": {"method": "r²SCAN", "program": "dft", "energy_above_hull_meV_per_atom": 0, "magnetic_order": "none"}, "notes_on_the_results": {"notes": ["The cut breaks 12.8 Ca–Ni (3.03 Å), 12.8 Ca–Sn (3.47 Å), 12.8 Ni–Sn (2.53 to 2.62 Å) and 6.4 Ni–Ni (2.51 to 2.75 Å) bonds per nm², for the two new faces together."]}, "run_times": {"this_property": ["The learned potential PET-OMat, first guess at the structure, which DFT may not use (14 atoms): 9 s on 4 vCPUs (AMD EPYC).", "The learned potential PET-OMat, screening and relaxations of candidate slabs, 3 runs (at most 112 atoms): from 79 s (1 face) to 4.3 min (12 faces) on 16 vCPUs (AMD EPYC), summing to 7.6 min.", "r²SCAN relaxation in a fixed cell, 4 runs (cell with vacuum): from 47 s (28 atoms, 36 k-points, 4 steps) to 2.1 min (70 atoms, 15 k-points, 4 steps) on 16 vCPUs (Intel Xeon), summing to 4.9 min.", "r²SCAN single point, 7 runs: from 52 s (28 atoms, 81 k-points, cell with vacuum) to 3.2 min (70 atoms, 49 k-points, cell with vacuum) on 16 vCPUs (Intel Xeon), summing to 10 min.", "Together these used 6.1 vCPU-hours.", "These runs were for 4 cuts of its faces together."]}}